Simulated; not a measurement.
{"formula": "PdO2", "space_group": "R-3m", "property": "orbital make-up of the electronic states", "method": {"name": "r²SCAN+rVV10, with Löwdin's projections of the states", "program": "our DFT code", "known_error": "In our tests on 61 crystals, our DFT code and VASP agreed within 0.05 eV on a centre and 1 point on a share nine times in ten, but another choice of orbitals often changes a share by 10 to 60% of itself, and typically moves a centre by 0.1 eV, or by 0.3 for an early metal's d and 0.7 for a metal's p."}, "notes": ["Our DFT code projects the states on free atoms' orbitals, made orthogonal by Löwdin's method, and our own script averages over energy, so counts and shares are approximate.", "A shell's centre is the mean energy of the middle 80% of its filled states, over all its element's atoms, and its marks are the means around their 10% and 90% points. Its count includes its share of the bonds, so a formally empty shell has one too.", "What a shell has below the lowest energy that is counted, as in the 2s bands of N, O and F, is left out, so its count can be short.", "Energies are from the valence-band top, and states are counted down to −12 eV. A shell may have gaps between its marks, so its centre is a mean and needn't be a level. Weight in a distant band can pull a mark far out, and the centre too.", "The shares of the highest filled and the lowest empty state are means over any states that are degenerate with them. Those within 0.3 eV can differ, since a flatter band nearby can outweigh that state.", "The rest of the states lies in shells that aren't named, such as most elements' outer s, or in no orbital, as between the atoms. Most metals' empty p shells aren't projected on, so their neighbours' counts and shares take in part of that weight.", "The remaining notes are on the crystal's structure and ground state.", "In our tests on compounds of Rh, Ir, Pd, Pt or Au with oxygen or a halogen, the gap in r²SCAN+rVV10 was typically 30 to 50% narrower than HSE06's, which may itself be too wide."], "caution": "The crystal's structure or ground state is in some doubt; see the notes after the results.", "values": {"filled_shells": {"Pd 4d": {"electrons_per_atom": 7.9, "centre_eV": -3.73, "lower_mark_eV": -6.5, "upper_mark_eV": -0.9}, "O 2p": {"electrons_per_atom": 4.7, "centre_eV": -3.39, "lower_mark_eV": -6.4, "upper_mark_eV": -0.8}}, "shares_within_0.3_eV_of_the_valence_band_top_percent": {"O 2p": 55, "Pd 4d": 40, "the rest": 5}, "shares_within_0.3_eV_of_the_conduction_band_bottom_percent": {"Pd 4d": 49, "O 2p": 42, "the rest": 9}, "shares_of_the_highest_filled_state_percent": {"O 2p": 57, "Pd 4d": 37, "the rest": 6}, "shares_of_the_lowest_empty_state_percent": {"Pd 4d": 51, "O 2p": 38, "the rest": 10}}, "structure": {"cell": {"a": 3.048, "c": 12.755}, "sites": [["Pd", "3a", 0, 0, 0], ["O", "6c", 0, 0, 0.2573]], "relaxed_in": "r²SCAN+rVV10", "starting_structure": "a calculated one from the Open Quantum Materials Database"}, "ground_state": {"method": "r²SCAN+rVV10", "program": "our DFT code", "energy_above_hull_meV_per_atom": 34, "magnetic_order": "none"}, "notes_on_the_results": {"notes": ["The remaining notes are on the crystal's structure and ground state.", "The crystal's relaxation began in space group C2/m with 3 atoms in the primitive cell, and ended within 0.03 Å of the higher symmetry of space group R-3m.", "The crystal lies 34 meV per atom above another structure of this formula, one built by analogy with a form of PtO₂, in space group Pnnm."]}, "run_times": {"this_property": ["Our DFT code, r²SCAN+rVV10 single point with density of states (3 atoms, 600 k-points, 5,733-point k-mesh for the density of states): 7 s on 16 vCPUs (AMD EPYC)."]}}